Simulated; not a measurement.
{"formula": "InAlSb2", "space_group": "R3m", "property": "point defect", "of": {"defect": "Sb on In's site"}, "method": {"name": "DD-RSH-CAM supercell at one k-point, with the atoms held where r²SCAN+rVV10 left them after a search in PBEsol, and corrected for its size", "program": "Our DFT code for the hybrid's energies, with VASP 6.6.1 for the search and the defect's orbitals, our DFT code for the band gap and the permittivities, and pydefect 0.10.1 for the correction", "known_error": "This sort of defect wasn't checked systematically, but donors' levels deeper than 0.1 eV were 0.4 eV from measured ones on average, and anion vacancies' 0.2 eV. Those checks against measurement, and any on this hybrid's levels in the notes, took its energies from VASP, and weren't repeated with our DFT code's, which are used here."}, "notes": ["Charges from +2 to −2 were calculated, in a supercell of 48 atoms whose images lie 11.9 Å apart. There, at one mean-value k-point, away from Γ, VASP relaxed 21 defect structures with PBEsol, and then, with r²SCAN+rVV10, the best at each charge that the defect held. A relaxation stops, often at its first step in the second functional, once it is predicted to gain under 4 meV more in the first or 8 meV in the second, and that gain is counted. One that runs out of steps may have up to 50 meV left. The size correction (after Kumagai and Oba) uses a static permittivity of 13.6 to 13.7 by axis.", "Only the nearest neighbours are listed, so longer bonds may be left out.", "The remaining notes are on the crystal's structure and ground state.", "Without spin–orbit coupling, a narrow gap in r²SCAN+rVV10 of a compound of Sb, Te, Hg or Tl can be too wide as well as too narrow.", "With spin–orbit coupling a gap in r²SCAN+rVV10 is usually too narrow, so it needn't be nearer the real one than the gap without."], "values": {"host_band_gap_eV": 1.23, "stable_charges": [2, 1, 0], "transition_levels": [{"charges": "+2/+1", "above_valence_band_eV": 0.41, "below_conduction_band_eV": 0.81}, {"charges": "+1/0", "above_valence_band_eV": 0.74, "below_conduction_band_eV": 0.49}]}, "structure": {"cell": {"a": 4.48, "c": 21.959}, "sites": [["In", "3a", 0, 0, 0], ["Al", "3a", 0, 0, 0.4989], ["Sb", "3a", 0, 0, 0.1285], ["Sb", "3a", 0, 0, 0.6199]], "relaxed_in": "r²SCAN+rVV10", "starting_structure": "a calculated one from the Alexandria database"}, "ground_state": {"method": "r²SCAN+rVV10", "program": "our DFT code", "energy_above_hull_meV_per_atom": 15, "magnetic_order": "none"}, "notes_on_the_results": {"notes": ["VASP then ran DD-RSH-CAM on five of the defect's structures and on the perfect cell, with the atoms held. Those are the states that were stable in r²SCAN or might become so, and the hybrid hasn't tested any other charge. The valence-band top is the perfect cell's highest level, moved by r²SCAN's step from its k-point to the true top, and the gap of 1.2 eV is DD-RSH-CAM's by our DFT code. These values leave out spin–orbit coupling, which narrows the ground state's gap by 0.22 eV. DD-RSH-CAM's share of exact exchange falls from 100% at short range to 8% at long range, which is the inverse of the crystal's electronic permittivity, and is half way between at 0.4 Å. Our DFT code then ran each of VASP's DD-RSH-CAM supercells again, with its own PAW files, starting from VASP's spins, and sought no other spin. The hybrid's energies and forces, the potentials for its size corrections and the perfect cell's levels are all our DFT code's. VASP's runs give only the shapes and heights of the defect's orbitals, which decide whether a state counts, and the atoms' shares of the spin.", "As the Fermi level rises through the gap, the defect's charge goes from +2 to +1, then 0. (+2/+1) lies 0.41 eV above the valence-band top and 0.81 eV below the conduction-band bottom. (+1/0) lies 0.74 eV above the valence-band top and 0.49 eV below the conduction-band bottom. No negative state was found to be stable in the gap (though the crossing (0/−1) lies only 0.08 eV inside the conduction band).", "Counting from the valence-band top, the study from r²SCAN+rVV10's energies, in HSE06's gap of 1.2 eV, has (+2/+1) at 0.29 eV; (+1/0) at 0.72 eV. That puts (+2/+1) 0.87 eV and (+1/0) 0.44 eV below HSE06's conduction-band bottom.", "At a charge of +2, it has 4 Sb at 2.82 to 2.88 Å, where In had 4 Sb at 2.78 to 2.82 Å. At a charge of +1, with one unpaired electron and 49% of the atoms' spin on two Sb, it has 4 Sb at 2.85 to 3.01 Å, where In had 4 Sb at 2.78 to 2.82 Å. At a charge of 0, it has 3 Sb at 2.83 to 2.87 Å, 1 Al at 3.29 Å and 2 In at 3.43 to 3.45 Å, where In had 4 Sb at 2.78 to 2.82 Å (of which 1 Sb is now 3.84 Å away), and lies 1.6 Å off the site.", "The remaining notes are on the crystal's structure and ground state.", "The crystal lies 15 meV per atom above another structure of this formula, one from Alexandria in space group I-42d."]}, "run_times": {"this_property": ["Our DFT code, r²SCAN DFPT permittivity and Born charges with their ground state (4 atoms, 196 k-points, 9×9×9 k-mesh for the density and further k-points of its own for the field's response): 1.9 min on 4 vCPUs (AMD EPYC).", "Our DFT code, RPA@r²SCAN dielectric matrix at one q-point with its ground state (4 atoms, 4 k-points, 1,142 empty bands, 150 eV screening cutoff): 10 s on 16 vCPUs (AMD EPYC).", "Our DFT code, DD-RSH-CAM single point (4 atoms, 108 k-points): 20 s on 16 vCPUs (AMD EPYC).", "Our DFT code, r²SCAN single point, 2 runs (4 atoms): 4 s (108 k-points) and 7 s (338 k-points) on 4 vCPUs (AMD EPYC).", "Our DFT code, r²SCAN single point with band energies, 3 runs (4 atoms, 196 k-points): from 6 s (bands at 3 k-points) to 10 s (bands at 98 k-points) on 4 vCPUs (AMD EPYC), summing to 25 s.", "Our DFT code, HSE06 single point (4 atoms, 108 k-points): 15 s on 16 vCPUs (AMD EPYC).", "Our DFT code, r²SCAN DFPT Γ-point phonons, permittivity and Born charges with their ground state (4 atoms, 196 k-points, 9×9×9 k-mesh for the density and further k-points of its own for the field's response): 57 s on 16 vCPUs (AMD EPYC).", "pydefect, finite-size charge corrections, 29 runs: 1 to 3 s each on 4 vCPUs, summing to 62 s.", "Our DFT code, DD-RSH-CAM single point of a supercell, 6 runs (48 atoms, 1 k-point): from 61 s to 7.8 min (spin-polarised) on 4 vCPUs (Intel Xeon), summing to 18 min.", "Its runs, timed or not, include those on the perfect crystal, and the semilocal search for the defect's structures."]}}